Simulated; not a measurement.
{"formula": "Na2Lu(CO3)2F", "space_group": "C2/c", "property": "band gap", "method": {"name": "HSE06, without phonons or spin–orbit coupling, but for the values that name the coupling", "program": "dft"}, "notes": ["Coordinates of k are in the reciprocal axes of the conventional cell."], "values": {"band_gap_eV": 6.82, "gap_type": "indirect", "valence_top_at": "zone-boundary point k = (0.5, 0.5, −0.5)", "conduction_bottom_at": "Γ", "least_direct_gap_eV": 6.86, "least_direct_gap_at": "Γ", "band_gap_with_spin_orbit_eV": 6.81}, "structure": {"cell": {"a": 17.279, "b": 6.033, "c": 11.196, "beta": 92.83}, "sites": [["Na", "8f", 0.1111, 0.0928, 0.3793], ["Na", "8f", 0.2557, 0.0938, 0.1367], ["Lu", "8f", 0.06, 0.3418, 0.6276], ["C", "8f", 0.0604, 0.2055, 0.1151], ["C", "8f", 0.2077, 0.4176, 0.5819], ["O", "8f", 0.0048, 0.3204, 0.0627], ["O", "8f", 0.075, 0.0096, 0.0824], ["O", "8f", 0.0993, 0.3035, 0.2], ["O", "8f", 0.1529, 0.419, 0.497], ["O", "8f", 0.1932, 0.304, 0.6766], ["O", "8f", 0.2309, 0.0274, 0.9282], ["F", "8f", 0.0586, 0.2523, 0.8185]], "relaxed_in": "r²SCAN", "starting_structure": "a measured one from the Crystallography Open Database"}, "ground_state": {"method": "r²SCAN", "program": "dft", "energy_above_hull_meV_per_atom": 16, "band_gap_eV": 5.53, "magnetic_order": "none"}, "notes_on_the_results": {"notes": ["The gap with spin–orbit coupling is HSE06's, less the 0.01 eV that the coupling takes from the gap in r²SCAN on this structure."], "on_the_method": {"known_error": "In our tests on 19 crystals other than halides to which it gave over 6 eV, HSE06 missed the measured gap, mostly an edge of absorption, by 0.65 eV on average, and was usually too narrow."}}, "run_times": {"this_property": ["HSE06 single point with band energies (48 atoms, 12 k-points, bands at 3 k-points): 40 s on 16 vCPUs (AMD EPYC).", "r²SCAN+SOC single point with band energies (48 atoms, 16 k-points, with a search for the band edges over many further k-points): 45 s on 16 vCPUs (AMD EPYC).", "Together these used 23 vCPU-minutes.", "Of these, the runs added for a study of the band edges with spin–orbit coupling (methods run: r²SCAN+SOC) used 12 vCPU-minutes.", "A calculation may also rest on runs that weren't added for it."]}}